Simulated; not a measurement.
{"material": "amorphous Cu₆₄La₂₃Mg₁₃", "nominal_atomic_percent": {"Cu": 64.0, "La": 23.0, "Mg": 13.0}, "how_its_cells_were_made": "The learned potential PET-MAD-S 1.6 cooled 6 melts of about 100 atoms (starting temperature 1700 to 1900 K) at 19 to 21 K/ps, with its pressure corrected to DFT's, to 45% of their starting temperature, and then to 300 K in a few ps. VASP, in r²SCAN at one k-point, without spin, then relaxed each glass's atoms and volume at 0 K. So fast a quench leaves more disorder than a real glass has, and the composition may really crystallise or unmix.", "cell": "Number 6 of 6. One cell's values scatter about the glass's.", "atoms_in_the_cell": {"Cu": 65, "La": 23, "Mg": 13}, "structure": {"method": "A learned potential's quench, relaxed in r²SCAN by VASP.", "cubic_cell_side_angstrom": 12.37, "positions_angstrom": {"Cu": [[9.11, 4.57, 1.55], [4.03, 5.39, 5.27], [1.31, 4.08, 12.08], [6.96, 3.14, 1.71], [1.88, 8.21, 10.49], [5.73, 1.42, 6.44], [0.07, 12.03, 5.65], [4.58, 0.21, 11.08], [1.34, 4.86, 6.37], [6.95, 3.17, 7.8], [7.88, 9.82, 0.93], [7.3, 4.14, 11.94], [11.08, 5.7, 2.55], [1.79, 8.67, 0.66], [6.36, 6.58, 4.52], [12.01, 4.24, 10.29], [0.16, 4.06, 4.23], [10.95, 10.1, 4.76], [6.1, 3.93, 5.61], [1.06, 2.34, 5.93], [10.07, 4.17, 4.16], [3.66, 10.17, 1.76], [6.25, 8.96, 6.63], [5.57, 3.71, 10.02], [0.45, 9.73, 6.5], [7.54, 8.18, 2.85], [11.62, 1.28, 7.33], [1.39, 0.98, 3.97], [11.82, 12.01, 3.22], [2.43, 6.33, 0.02], [6.14, 1.9, 11.84], [10.47, 9.49, 7.1], [5.25, 4.43, 3.41], [0.66, 7.14, 2.35], [10.07, 4.28, 8.85], [11.35, 0.11, 0.95], [11.93, 5.59, 8.08], [2.33, 11.92, 10.21], [5.84, 8.67, 1.09], [7.16, 8.59, 11.32], [9.5, 2.31, 7.6], [0.61, 3.24, 8.21], [7.66, 4.22, 3.81], [8.06, 10.33, 7.6], [7.62, 0.65, 7.77], [3.26, 11.81, 3.65], [5.75, 1.42, 9.26], [1.4, 4.89, 2.04], [1.98, 10.09, 8.54], [8.97, 2.34, 2.91], [3.9, 8.29, 8.89], [2.43, 11.01, 5.9], [9.75, 4.09, 11.39], [7.8, 4.89, 9.61], [10.16, 10.18, 9.45], [9.77, 0.1, 8.76], [3.31, 0.92, 5.61], [11.28, 3.75, 6.49], [6.3, 8.9, 9.06], [9.58, 11.28, 12.34], [7.18, 11.77, 5.68], [8.84, 6.34, 3.82], [1.77, 5.95, 4.25], [11.94, 11.28, 8.2], [9.62, 8.91, 11.53]], "La": [[5.35, 6.41, 11.08], [5.54, 9.96, 3.96], [5.99, 6.27, 7.51], [2.9, 7.9, 6.34], [8.85, 11.76, 2.98], [2.77, 2.34, 10.4], [11.52, 1.45, 10.47], [5.52, 1.37, 3.54], [11.98, 6.6, 11.95], [4.08, 9.74, 11.32], [9.11, 7.5, 8.92], [1.21, 9.77, 3.47], [2.18, 0.4, 1.05], [4.78, 11.32, 7.74], [3.77, 3.26, 7.36], [11.65, 2.91, 1.5], [12.34, 10.46, 11.37], [4.1, 3.82, 0.75], [2.2, 5.65, 9.35], [11.52, 6.93, 5.4], [3.78, 7.1, 2.54], [10.34, 8.66, 2.09], [7.52, 11.39, 10.35]], "Mg": [[12.35, 8.28, 8.65], [1.64, 0.44, 7.78], [8.15, 2.07, 5.42], [9.79, 11.93, 6.31], [11.11, 1.77, 4.65], [8.21, 2.34, 9.93], [8.8, 4.82, 6.43], [8.63, 6.48, 12.09], [2.69, 3.35, 3.94], [6.76, 5.87, 1.84], [8.54, 8.74, 5.33], [8.67, 1.58, 0.38], [5.92, 11.76, 0.9]]}}, "density": {"method": "The volume that VASP's r²SCAN gave after the learned potential's quench.", "known_error": "Against 31 measured amorphous metals it was 3% high on average, and its root-mean-square error in a change was 9%.", "g_per_cm3": 6.7}, "resistivity": {"method": "Calculated by the Kubo–Greenwood formula, in r²SCAN without spin, by our plane-wave PAW DFT code, at 500 eV on a shifted 3×3×3 mesh. The formula's delta function is broadened to a half-width of 0.1 eV at 1/e of its height. The conductivity is averaged over the axes. The structure is VASP's relaxed one, with no thermal motion, so the temperature enters only by the Fermi function. Spin–orbit coupling, localisation beyond the cell, and a real sample's impurities, voids and surfaces are left out.", "known_error": "It narrowly missed our bar on 93 measured amorphous metals with under 40% of Mn, Fe and Co. It was about 10% low on average, and the root-mean-square error of the logarithm was 26% (32% among films), against 53% for one constant. By a split made afterwards, the 71 that are based on transition metals give 21% against 28%, with 83% of clearly different pairs in the right order, where our bar is 85%. All ten that measure over 300 µΩ cm came out at 0.4 to 0.7 of that. Only one of the 93 held nitrogen, and none was a boride or phosphide of an early transition metal.", "at_300_k_microohm_cm": 125.0, "at_other_broadenings_microohm_cm": {"0.05 eV": 129.0, "0.2 eV": 124.0, "0.4 eV": 125.0}, "notes_on_the_results": {"cautions": ["Among the checked alloys that were calculated at 100 to 200 µΩ cm, one constant did as well as this method (22%), so a small difference from another such alloy may not be real."]}}, "density_of_states": {"method": "Our sums over the same levels, in r²SCAN without spin, by our plane-wave PAW DFT code, each broadened by exp(−x²/s²) with s = 0.15 eV, and counting both spins.", "known_error": "It wasn't checked against measurements. A measured Sommerfeld coefficient is larger than the bare one, by the electrons' coupling to vibrations and spins.", "at_the_fermi_level_per_ev_and_atom": 0.57}, "run_times": ["r²SCAN ground state and Kubo–Greenwood sums in our DFT code (101 atoms): 451 s on 16 vCPUs (AMD EPYC)."]}